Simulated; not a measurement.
{"formula": "Rb2MnF6", "space_group": "P6_3mc", "property": "phonon spectrum", "method": {"name": "harmonic phonons by finite displacements in r²SCAN+U", "program": "The DFT code for the forces and phonopy 4.13 for the dynamical matrices, with our own scripts for the force constants, their interpolation and the sums", "known_error": "In our tests of r²SCAN on magnetic insulators, mostly with a U, the highest optical frequency at Γ, without any longitudinal shift, was typically 1% from the measured one and at worst 35% (17 crystals), and the entropy, which lacks the spins' part, up to 22% too low (4). Those tests had phonopy's usual interpolation, and not this one, which hasn't been tested against measurement. It's least sure for the softest sound waves, which it can make too stiff or too soft, and so for the displacements, above all in layers, chains or molecules."}, "notes": ["The force constants are from frozen waves at 4 distinct wavevectors, on a superlattice that is at least 11 Å across.", "The LO–TO splitting is from Born charges and ε∞ found by perturbation theory with PBEsol+U, on the crystal as relaxed in PBEsol+U, with a U of 3.9 eV on Mn, so the longitudinal modes and the highest frequency are less sure than the rest.", "The sums over the modes are given whether or not the crystal survives to each temperature, and leave out anharmonicity, thermal expansion and the spins' part.", "An instability between the calculated wavevectors could be missed, as could a weak one to a uniform strain.", "The Debye temperature is that of a Debye spectrum with the same mean frequency, and can lie far from the usual one, which rests on the sound waves.", "The remaining notes are on the crystal's structure and ground state.", "In our tests on five chlorides and bromides, the gap in r²SCAN with a U was up to 1.5 eV too narrow. We have tested no fluoride, whose gap may be several eV too narrow.", "r²SCAN+U can choose the wrong magnetic order, or give one to a crystal that really has none."], "caution": "The crystal's structure or ground state is in some doubt; see the notes after the results.", "structure": {"cell": {"a": 5.91, "c": 9.6}, "sites": [["Rb", "2a", 0, 0, 0], ["Rb", "2b", "1/3", "2/3", 0.2257], ["Mn", "2b", "1/3", "2/3", 0.8437], ["F", "6c", 0.1857, 0.8143, 0.7387], ["F", "6c", 0.477, 0.523, 0.9543]], "relaxed_in": "r²SCAN+U (U = 1.7 eV on Mn)", "starting_structure": "a measured one from the Crystallography Open Database"}, "values": {"has_imaginary_modes": false, "highest_frequency_cm-1": 667, "optical_frequencies_at_gamma_cm-1": [47, 47, 67, 67, 70, 77, 81, 81, 93, 93, 93, 93, 94, 96, 98, 100, 101, 108, 108, 111, 111, 220, 220, 224, 224, 232, 234, 290, 290, 298, 298, 300, 300, 328, 332, 332, 333, 333, 335, 497, 497, 501, 501, 589, 589, 606, 606, 612, 616, 616, 665], "frequencies_at_zone_boundary_cm-1": {"A": [29, 29, 29, 29, 52, 52, 76, 76, 76, 76, 78, 78, 94, 94, 94, 94, 97, 97, 110, 110, 110, 110, 124, 124, 222, 222, 222, 222, 233, 233, 290, 290, 299, 299, 299, 299, 332, 332, 332, 332, 334, 334, 499, 499, 499, 499, 589, 589, 611, 611, 611, 611, 667, 667], "M": [48, 50, 57, 58, 65, 66, 67, 71, 74, 77, 88, 89, 90, 93, 96, 97, 101, 102, 104, 108, 111, 112, 114, 117, 218, 223, 223, 225, 238, 238, 284, 286, 295, 297, 306, 308, 326, 328, 332, 333, 339, 342, 496, 501, 508, 511, 588, 588, 607, 609, 618, 620, 639, 662], "L": [51, 51, 52, 52, 65, 65, 71, 71, 74, 74, 88, 88, 91, 91, 99, 99, 106, 106, 107, 107, 111, 111, 111, 111, 220, 220, 224, 224, 238, 238, 284, 284, 296, 296, 307, 307, 328, 328, 333, 333, 340, 340, 499, 499, 511, 511, 588, 588, 609, 609, 612, 612, 654, 654]}, "dispersion_cm-1": {"(ζ, 0, 0)": {"ζ = 0": [0, 0, 0, 47, 47, 67, 67, 70, 77, 81, 85, 93, 93, 93, 93, 94, 96, 98, 100, 101, 109, 109, 111, 147, 220, 220, 224, 224, 232, 234, 290, 290, 298, 298, 300, 300, 328, 332, 333, 333, 335, 336, 497, 497, 501, 502, 589, 589, 606, 612, 616, 616, 664, 665], "ζ = 1/4*": [28, 30, 53, 54, 60, 66, 68, 68, 79, 80, 83, 85, 89, 91, 91, 96, 100, 101, 102, 103, 110, 111, 113, 137, 219, 221, 223, 224, 235, 236, 286, 288, 297, 299, 302, 304, 327, 331, 332, 333, 337, 339, 496, 501, 504, 505, 588, 589, 607, 609, 617, 628, 644, 663], "ζ = 1/2": [48, 50, 57, 58, 65, 66, 67, 71, 74, 77, 88, 89, 90, 93, 96, 97, 101, 102, 104, 108, 111, 112, 114, 117, 218, 223, 223, 225, 238, 238, 284, 286, 295, 297, 306, 308, 326, 328, 332, 333, 339, 342, 496, 501, 508, 511, 588, 588, 607, 609, 618, 620, 639, 662]}, "(ζ, ζ, 0)": {"ζ = 0": [0, 0, 0, 47, 47, 67, 67, 70, 77, 81, 85, 93, 93, 93, 93, 94, 96, 98, 100, 101, 109, 109, 111, 147, 220, 220, 224, 224, 232, 234, 290, 290, 298, 298, 300, 300, 328, 332, 333, 333, 335, 336, 497, 497, 501, 502, 589, 589, 606, 612, 616, 616, 664, 665], "ζ = 1/3*": [57, 57, 59, 63, 64, 64, 68, 72, 72, 78, 90, 90, 92, 92, 92, 97, 102, 102, 107, 110, 110, 111, 111, 115, 220, 222, 222, 225, 239, 239, 284, 284, 299, 300, 302, 302, 327, 327, 335, 338, 338, 340, 501, 501, 503, 508, 587, 587, 613, 613, 620, 632, 632, 647], "ζ = 1/2": [48, 50, 57, 58, 65, 66, 67, 71, 74, 77, 88, 89, 90, 93, 96, 97, 101, 102, 104, 108, 111, 112, 114, 117, 218, 223, 223, 225, 238, 238, 284, 286, 295, 297, 306, 308, 326, 328, 332, 333, 339, 342, 496, 501, 508, 511, 588, 588, 607, 609, 618, 620, 639, 662]}, "(0, 0, ζ)": {"ζ = 0": [0, 0, 0, 47, 47, 67, 67, 77, 77, 81, 81, 93, 93, 93, 93, 94, 96, 98, 100, 109, 109, 111, 111, 134, 220, 220, 224, 224, 232, 234, 290, 290, 298, 298, 300, 300, 332, 332, 333, 333, 333, 335, 497, 497, 501, 501, 589, 589, 606, 606, 616, 616, 663, 665], "ζ = 1/4*": [15, 15, 27, 41, 41, 71, 71, 73, 77, 80, 80, 81, 93, 93, 94, 94, 95, 99, 109, 109, 111, 111, 113, 131, 221, 221, 223, 223, 233, 234, 290, 290, 298, 298, 300, 300, 332, 332, 333, 333, 333, 335, 498, 498, 501, 501, 589, 589, 608, 608, 615, 615, 665, 666], "ζ = 1/2": [29, 29, 29, 29, 52, 52, 76, 76, 76, 76, 78, 78, 94, 94, 94, 94, 97, 97, 110, 110, 110, 110, 124, 124, 222, 222, 222, 222, 233, 233, 290, 290, 299, 299, 299, 299, 332, 332, 332, 332, 334, 334, 499, 499, 499, 499, 589, 589, 611, 611, 611, 611, 667, 667]}}, "density_of_states": {"bin_width_cm-1": 40, "percent_of_modes": [2, 17, 24, 1, 0, 11, 0, 11, 11, 0, 0, 0, 7, 0, 4, 8, 3]}, "mean_frequency_cm-1": 261, "mean_frequency_by_element_cm-1": {"Rb": 81, "Mn": 383, "F": 301}, "debye_temperature_of_the_mean_frequency_K": 501, "widest_gap_cm-1": 154, "branch_groups": [{"branches": 24, "range_cm-1": [0, 147], "kinetic_energy_percent": {"Rb": 50, "F": 42}}, {"branches": 4, "range_cm-1": [218, 225], "kinetic_energy_percent": {"F": 100}}, {"branches": 2, "range_cm-1": [232, 239], "kinetic_energy_percent": {"F": 100}}, {"branches": 6, "range_cm-1": [284, 308], "kinetic_energy_percent": {"F": 98}}, {"branches": 6, "range_cm-1": [326, 342], "kinetic_energy_percent": {"F": 82, "Mn": 18}}, {"branches": 4, "range_cm-1": [496, 511], "kinetic_energy_percent": {"F": 100}}, {"branches": 2, "range_cm-1": [587, 589], "kinetic_energy_percent": {"F": 98}}, {"branches": 6, "range_cm-1": [605, 667], "kinetic_energy_percent": {"F": 54, "Mn": 46}}], "zero_point_energy_meV_per_atom": 48.6, "vibrational_free_energy_meV_per_atom": {"50 K": 48, "100 K": 44, "200 K": 27, "298 K": 1, "600 K": -119, "1000 K": -334}, "vibrational_entropy_J_per_K_mol_atoms": {"50 K": 4.3, "100 K": 11.0, "200 K": 21.6, "298 K": 29.4, "600 K": 45.3, "1000 K": 57.6}, "isochoric_heat_capacity_J_per_K_mol_atoms": {"50 K": 7.1, "100 K": 12.4, "200 K": 18.2, "298 K": 21.0, "600 K": 23.8, "1000 K": 24.5}, "isochoric_specific_heat_at_298_K_J_per_g_K": 0.557, "mean_on_site_force_constant_N_per_m": {"Rb": 37, "Mn": 667, "F": 138}, "rms_displacement_along_one_axis_at_298_K_Å": {"Rb": 0.14, "Mn": 0.115, "F": 0.15}, "rms_displacement_along_one_axis_at_0_K_Å": {"Rb": 0.052, "Mn": 0.044, "F": 0.07}, "rms_displacement_by_axis_at_298_K_Å": {"Rb": {"c": 0.148, "perpendicular to c": 0.135}, "Mn": {"c": 0.121, "perpendicular to c": 0.111}, "F": {"c": 0.156, "perpendicular to c": 0.147}}}, "measured": ["Measured on Rb2MnF6 (Fm-3m): highest zone-centre phonon 630 cm⁻¹ (powder, infrared absorption in Nujol mull)."], "ground_state": {"method": "r²SCAN+U", "program": "dft", "energy_above_hull_meV_per_atom": 0, "magnetic_order": "ferromagnetic", "kind_of_order_is_decided_in_this_method": false}, "notes_on_the_results": {"notes": ["For the interpolation, each force constant, apart from the dipoles' part, which is summed by Ewald's method, is shared among its pair's periodic images, with weights that fall as the seventh power of their distance, and the shares are then adjusted to meet Born and Huang's conditions of rotational invariance and zero stress. That leaves the modes at the superlattice's own wavevectors as they were calculated.", "The optical frequencies at Γ are without the shift of the longitudinal modes, which takes none above the highest.", "The zone's boundary is listed only where a wave doubles the cell. The softest mode there has 49% of its kinetic energy on Rb, 34% on F and 16% on Mn, and moves the atoms mostly perpendicular to c.", "The forces are those of its calculated ferromagnetic order at 0 K.", "The dispersion's lines are in the reciprocal axes of the conventional cell, and run from Γ up to the wave that doubles the primitive cell. A point with * is interpolated, which is least sure for the lowest branches, and can make a real mode imaginary, or an imaginary one real. At ζ = 0 the longitudinal modes have their shift for that direction.", "The remaining notes are on the crystal's structure and ground state.", "The magnetic order is undecided, since the lowest states are too close to rank with confidence."]}, "run_times": {"this_property": ["r²SCAN+U single point (18 atoms, 4×4×4 k-mesh, spin-polarised): 28 s on 4 vCPUs (AMD EPYC).", "r²SCAN+U single point, 53 runs (spin-polarised): from 11 s (18 atoms, 4×4×4 k-mesh) to 71 s (36 atoms, 32 k-points) on 16 vCPUs (AMD EPYC), summing to 29 min.", "PBEsol+U single point, 2 runs (18 atoms, spin-polarised): 14 s (48 k-points) and 30 s (196 k-points) on 4 vCPUs (AMD EPYC).", "PBEsol+U relaxation (18 atoms, 48 k-points, spin-polarised, 5 steps): 18 s on 4 vCPUs (AMD EPYC).", "PBEsol+U single point with band energies, 2 runs (18 atoms, 196 k-points, spin-polarised): 10 s (bands at 24 k-points) and 17 s (bands at 50 k-points) on 16 vCPUs (AMD EPYC).", "PBEsol+U DFPT permittivity and Born charges with their ground state (18 atoms, 48 k-points, further k-points of its own for the field's response, spin-polarised): 25 s on 16 vCPUs (AMD EPYC).", "phonopy, phonon spectrum and thermal properties from given force constants (18 atoms): 6 s on 4 vCPUs (Intel Xeon).", "phonopy, phonon spectrum and thermal properties from given force constants (18 atoms): 23 s on 1 vCPU (Intel Xeon).", "phonopy, phonon density of states from given force constants (18 atoms): 6 s on 1 vCPU (Intel Xeon).", "phonopy, phonon dispersion from given force constants (18 atoms): 1 s on 1 vCPU (Intel Xeon).", "Together these used 8.0 vCPU-hours."]}}